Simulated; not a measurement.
{"formula": "CaPd6Bi6", "space_group": "Immm", "property": "plasma frequency and Fermi velocity", "method": {"name": "r²SCAN", "program": "The DFT code and BoltzTraP2 26.3.1", "known_error": "In our tests on 28 metals, its plasma frequencies missed the measured ones by 13% in the median and were mostly too high, most of all in the magnets Fe and FeSn, at 1.7 and 2.6 times the measured."}, "notes": ["BoltzTraP2 interpolated the bands from 2207 irreducible k-points. The sums over the Fermi surface are at 300 K, without spin–orbit coupling. The plasma frequency is Drude's, unscreened. All electrons are taken to have one mean free path λ, which isn't calculated. Correlations that make electrons heavier are left out."], "structure": {"cell": {"a": 5.889, "b": 9.443, "c": 10.277}, "sites": [["Ca", "2a", 0, 0, 0], ["Pd", "4h", 0, 0.2492, 0.5], ["Pd", "8k", 0.25, 0.25, 0.25], ["Bi", "4g", 0, 0.3334, 0], ["Bi", "4i", 0, 0, 0.3326], ["Bi", "4j", 0.5, 0, 0.1647]], "relaxed_in": "r²SCAN", "starting_structure": "a calculated one from the Alexandria database"}, "values": {"plasma_frequency_eV": 3.99, "rms_fermi_velocity_1e5_m_per_s": 5.09, "resistivity_times_mean_free_path_1e-16_ohm_m2": 17.7, "lowest_plasma_frequency_eV": 3.7, "highest_plasma_frequency_eV": 4.35, "resistivity_times_mean_free_path_along_best_axis_1e-16_ohm_m2": 17.3, "resistivity_times_mean_free_path_along_worst_axis_1e-16_ohm_m2": 18.3}, "ground_state": {"method": "r²SCAN", "program": "dft", "energy_above_hull_meV_per_atom": 118, "magnetic_order": "none"}, "notes_on_the_results": {"notes": ["The plasma frequency is 4.35 eV along b, 3.90 along c and 3.70 along a, with a root mean square of 3.99. On their own k-mesh, these sums have 0.52 states per eV and atom at the Fermi level.", "The resistivity times λ is 17.3 × 10⁻¹⁶ Ω m² along a, 17.5 along c and 18.3 along b, with a harmonic mean of 17.7."]}, "run_times": {"this_property": ["r²SCAN single point with band energies, 11 runs (13 atoms, 192 k-points): from 20 s (bands at 136 k-points) to 87 s (bands at 736 k-points) on 16 vCPUs (Intel Xeon), summing to 9.8 min.", "BoltzTraP2, band interpolation and Boltzmann transport, 5 runs (13 atoms, 6 bands): from 4 s (54 irreducible k-points) to 47 s (2,207 irreducible k-points) on 4 vCPUs (AMD EPYC), summing to 74 s.", "Together these used 2.7 vCPU-hours."]}}